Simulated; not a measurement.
{"formula": "Sc2RuIn", "space_group": "P4/mmm", "property": "electric field gradients and quadrupole couplings", "method": {"name": "r²SCAN", "program": "dft", "known_error": "In our tests on 74 crystals, 83 quadrupole couplings of various elements lay typically 10% from the measured ones, and within 25% four times in five, though small ones can be far off."}, "notes": ["The gradients are for atoms at rest. Vzz is the tensor's principal value of largest size. A coupling is the size of eQVzz/h, for the isotope's tabulated quadrupole moment Q (Stone, IAEA, INDC(NDS)-0833, 2021).", "Spin–orbit coupling is left out, which can move the gradients at and beside In. In our tests it moved some heavy elements' by next to nothing, and Bi's in Bi₂Se₃ by over half."], "caution": "Some of these results are doubtful; see the notes after them.", "structure": {"cell": {"a": 3.297, "c": 7.113}, "sites": [["Sc", "2g", 0, 0, 0.2117], ["Ru", "1c", 0.5, 0.5, 0], ["In", "1d", 0.5, 0.5, 0.5]], "relaxed_in": "r²SCAN", "starting_structure": "a measured one from the Crystallography Open Database"}, "values": {"sites": {"Sc": {"Vzz_1e21_V_per_m2": 1.02, "asymmetry": 0.0, "isotope": "45Sc", "quadrupole_coupling_size_MHz": 5.44, "highest_NQR_line_MHz": 1.17}, "Ru": {"Vzz_1e21_V_per_m2": 6.14, "asymmetry": 0.0, "isotope": "101Ru", "quadrupole_coupling_size_MHz": 68.3, "highest_NQR_line_MHz": 20.5}, "In": {"Vzz_1e21_V_per_m2": -1.75, "asymmetry": 0.0, "Vzz_axis": "along c", "isotope": "115In", "quadrupole_coupling_size_MHz": 32.7, "highest_NQR_line_MHz": 5.45}}}, "ground_state": {"method": "r²SCAN", "program": "dft", "energy_above_hull_meV_per_atom": 0, "magnetic_order": "none"}, "notes_on_the_results": {"notes": ["At In, a coarser mesh of k-points changes the gradient by 5%.", "By Löwdin's projections, In's p orbital along the axis of Vzz holds 0.94 electrons, and the two across it 0.82 each on average. These counts move charge from anions to cations, so they compare only between sites with like neighbours, and to about 0.03 electron. So small an imbalance says little about the gradient.", "At Sc and Ru, a coarser mesh of k-points may change the gradient by up to a quarter, or by 0.04 × 10²¹ V/m² where it is small."]}, "run_times": {"this_property": ["r²SCAN single point with electric field gradients (4 atoms, 12,672 k-points): 18 s on 16 vCPUs (AMD EPYC).", "r²SCAN single point with electric field gradients (4 atoms, 5,054 k-points): 24 s on 4 vCPUs (Intel Xeon).", "r²SCAN single point (4 atoms, 2,700 k-points): 19 s on 4 vCPUs (Intel Xeon).", "Together these used 7.7 vCPU-minutes."]}}